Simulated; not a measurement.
{"formula": "CuAlO(AsO4)", "space_group": "P2_1/c", "property": "orbital make-up of the electronic states", "method": {"name": "r²SCAN, with Löwdin's projections of the states", "program": "our DFT code", "known_error": "In our tests on 61 crystals, our DFT code and VASP agreed within 0.05 eV on a centre and 1 point on a share nine times in ten, but another choice of orbitals often changes a share by 10 to 60% of itself, and typically moves a centre by 0.1 eV, or by 0.3 for an early metal's d and 0.7 for a metal's p."}, "notes": ["Our DFT code projects the states on free atoms' orbitals, made orthogonal by Löwdin's method, and our own script averages over energy, so counts and shares are approximate.", "A shell's centre is the mean energy of the middle 80% of its filled states, over all its element's atoms, and its marks are the means around their 10% and 90% points. Its count includes its share of the bonds, so a formally empty shell has one too.", "What a shell has below the lowest energy that is counted, as in the 2s bands of N, O and F, is left out, so its count can be short.", "Energies are from the valence-band top, and states are counted down to −12 eV, or −17 for As 4s. A shell may have gaps between its marks, so its centre is a mean and needn't be a level. Weight in a distant band can pull a mark far out, and the centre too.", "The shares of the highest filled and the lowest empty state are means over any states that are degenerate with them. Those within 0.3 eV can differ, since a flatter band nearby can outweigh that state.", "The rest of the states lies in shells that aren't named, such as most elements' outer s, or in no orbital, as between the atoms. Most metals' empty p shells aren't projected on, so their neighbours' counts and shares take in part of that weight.", "The remaining notes are on the crystal's structure and ground state.", "r²SCAN can choose the wrong magnetic order, or give one to a crystal that really has none."], "caution": "The crystal's structure or ground state is in some doubt; see the notes after the results.", "structure": {"cell": {"a": 7.331, "b": 10.206, "c": 5.642, "beta": 100.26}, "sites": [["Cu", "4e", 0.0395, 0.1403, 0.0898], ["Al", "4e", 0.3535, 0.178, 0.5632], ["As", "4e", 0.2267, 0.6099, 0.9222], ["O", "4e", 0.0678, 0.6941, 0.0416], ["O", "4e", 0.1279, 0.5406, 0.6533], ["O", "4e", 0.2632, 0.2224, 0.2661], ["O", "4e", 0.3045, 0.0125, 0.6131], ["O", "4e", 0.405, 0.7032, 0.8757]], "relaxed_in": "r²SCAN", "starting_structure": "a measured one from the Crystallography Open Database"}, "values": {"filled_shells": {"Cu 3d": {"electrons_per_atom": 9.2, "centre_eV": -1.66, "lower_mark_eV": -4.2, "upper_mark_eV": -0.3}, "Al 3p": {"electrons_per_atom": 0.7, "centre_eV": -4.25, "lower_mark_eV": -6.9, "upper_mark_eV": -1.8}, "As 4s": {"electrons_per_atom": 0.5, "centre_eV": -9.5, "lower_mark_eV": -9.8, "upper_mark_eV": -7.7}, "As 4p": {"electrons_per_atom": 1.2, "centre_eV": -5.66, "lower_mark_eV": -6.8, "upper_mark_eV": -2.9}, "O 2p": {"electrons_per_atom": 5.1, "centre_eV": -3.29, "lower_mark_eV": -6.6, "upper_mark_eV": -1.1}}, "shares_within_0.3_eV_of_the_valence_band_top_percent": {"Cu 3d": 55, "O 2p": 40, "As 4p": 1, "the rest": 4}, "shares_within_0.3_eV_of_the_conduction_band_bottom_percent": {"Cu 3d": 65, "O 2p": 27, "As 4p": 1, "Al 3p": 1, "As 4s": 1, "the rest": 5}, "shares_of_the_highest_filled_state_percent": {"Cu 3d": 62, "O 2p": 34, "As 4p": 1, "the rest": 4}, "shares_of_the_lowest_empty_state_percent": {"Cu 3d": 65, "O 2p": 26, "As 4p": 1, "As 4s": 1, "Al 3p": 1, "the rest": 6}}, "ground_state": {"method": "r²SCAN", "program": "our DFT code", "energy_above_hull_meV_per_atom": 0, "magnetic_order": "antiferromagnetic"}, "notes_on_the_results": {"notes": ["The remaining notes are on the crystal's structure and ground state.", "Without a U, the gap in r²SCAN of a compound with moments on an open d shell can be several times too narrow."]}, "run_times": {"this_property": ["Our DFT code, r²SCAN single point with density of states (32 atoms, 60 k-points, 480-point k-mesh for the density of states, spin-polarised): 5.7 min on 16 vCPUs (AMD EPYC)."]}}